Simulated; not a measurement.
{"formula": "FeAlF6", "space_group": "R-3", "property": "surface energy and band edges", "of": {"face": "(1 1 -2 0)", "termination": "F, with F at 0.10 Å, F at 0.53 Å and FeAl at 1.04 Å beneath it as cut"}, "method": {"name": "r²SCAN+U (U = 2.5 eV on Fe) on a slab, with HSE06 for the band edges that are marked so", "program": "dft", "known_error": "Magnets with a gap are untested, and on ten faces of other crystals ionisation energies were on average 0.8 eV too low in r²SCAN and 0.4 eV off in HSE06, and up to 1.7 and 1.1 too low. No slab in those tests had a U."}, "notes": ["The slab was started in the crystal's magnetic order, and no other was tried at the face.", "The band edges are the crystal's own, and leave out the face's states in the gap.", "The moments are sizes, for each element's outermost atoms, however deep those lie. Each is within a sphere whose radius is about 0.4 of its atom's shortest bond, so a change in that bond at the face changes the value by that alone.", "The cut breaks 5.4 Al–F (1.81 Å) and 5.4 Fe–F (1.94 Å) bonds per nm², for the two new faces together.", "With a U, the d or f electrons at a face may have several states, and no other was sought.", "The slab is bare and stoichiometric. A learned potential (PET-OMat) chose its cut and starting positions, from which r²SCAN+U relaxed it, with its middle held. A reconstruction may have been missed.", "The remaining notes are on the crystal's structure and ground state.", "In our tests on five chlorides and bromides, the gap in r²SCAN with a U was up to 1.5 eV too narrow. We have tested no fluoride, whose gap may be several eV too narrow.", "r²SCAN+U can choose the wrong magnetic order, or give one to a crystal that really has none."], "values": {"surface_energy_J_per_m2": 0.91, "ionisation_energy_eV": 11.85, "electron_affinity_eV": 7.62, "ionisation_energy_hse06_eV": 12.92, "electron_affinity_hse06_eV": 7.3, "gap_at_face_eV": 2.6, "filled_surface_states_above_valence_top_eV": 1.62, "tensile_surface_stress_averaged_over_directions_N_per_m": -0.2, "outer_atoms_move_out_from_slab_middle_A": {"F": 0.25}, "moment_within_spheres_of_topmost_atoms_μB": {"Fe": 3.85}, "their_moment_within_spheres_in_the_crystal_μB": {"Fe": 4.13}}, "structure": {"cell": {"a": 4.987, "c": 12.973}, "sites": [["Fe", "3a", 0, 0, 0], ["Al", "3b", 0, 0, 0.5], ["F", "18f", 0.013, 0.4046, 0.247]], "relaxed_in": "r²SCAN+U (U = 2.5 eV on Fe)", "starting_structure": "a calculated one from the Alexandria database", "slab": {"atoms": 128, "thickness_A": 19.9, "surface_cell": {"a": 8.64, "b": 9.12, "gamma": 108.4}}}, "ground_state": {"method": "r²SCAN+U", "program": "dft", "energy_above_hull_meV_per_atom": 13, "magnetic_order": "antiferromagnetic"}, "run_times": {"this_property": ["The learned potential PET-OMat, first guess at the structure, which DFT may not use (16 atoms): 10 s on 4 vCPUs (AMD EPYC).", "The learned potential PET-OMat, screening and relaxations of candidate slabs, 4 runs: from 2.2 min (at most 96 atoms, 1 face) to 11 min (at most 96 atoms, 10 faces) on 16 vCPUs, summing to 21 min.", "r²SCAN+U relaxation in a fixed cell, 6 runs (spin-polarised, cell with vacuum): from 46 s (80 atoms, 4 k-points, 7 steps) to 2.3 min (112 atoms, 8 k-points, 5 steps) on 16 vCPUs (AMD EPYC), summing to 9.0 min.", "r²SCAN+U single point, 9 runs (spin-polarised, cell with vacuum): from 17 s (48 atoms, 6 k-points) to 2.2 min (128 atoms, 9 k-points) on 16 vCPUs (AMD EPYC), summing to 8.1 min.", "r²SCAN+U single point, 3 runs (16 atoms, spin-polarised): from 17 s (70 k-points) to 26 s (90 k-points) on 4 vCPUs (AMD EPYC), summing to 65 s.", "r²SCAN+U single point with band energies, 3 runs (spin-polarised, cell with vacuum): from 1.8 min (80 atoms, 10 k-points, bands at 22 k-points) to 3.9 min (128 atoms, 9 k-points, bands at 17 k-points) on 16 vCPUs (AMD EPYC), summing to 9.1 min.", "r²SCAN+U single point with band energies, 2 runs (16 atoms, bands at 1 k-point, spin-polarised): 7 s (32 k-points) and 8 s (49 k-points) on 4 vCPUs (AMD EPYC).", "HSE06 single point (16 atoms, 32 k-points, spin-polarised): 13 s on 16 vCPUs (AMD EPYC).", "HSE06 single point, 3 runs (spin-polarised, cell with vacuum): from 2.5 min (48 atoms, 6 k-points) to 3.4 min (80 atoms, 4 k-points) on 16 vCPUs (AMD EPYC), summing to 8.9 min.", "Together these used 15 vCPU-hours.", "These runs were for 3 cuts of its faces together."]}}